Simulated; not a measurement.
{"formula": "Li2WO3(TeO3)", "space_group": "P2_1/c", "property": "a calculation that gave no result", "of": "the paramagnet's gap, local moments and mass enhancement, from its d electrons' repulsion", "method": {"name": "DFT+DMFT, starting from the crystal as relaxed in r²SCAN", "program": "Quantum ESPRESSO 7.5", "settings": {"double_counting": "following", "bands": "pbesol", "kelvin": 600, "anion_u": true}, "in_general": "Dynamical mean-field theory solves open d shells' density–density repulsion by quantum Monte Carlo, without magnetic order, spin–orbit coupling or correlations between atoms. It starts from DFT, with a fixed U lowering anions' p levels. U is from linear response (±0.5 eV), and J 70% of the atom's. Gaps are mostly within 1 eV of measurement (Fe₂O₃'s is nearly doubled), γ within about threefold. Some Mott insulators stay metallic. This calculation starts from PBEsol's bands. In our tests its gaps on r²SCAN's and PBEsol's bands differed by up to about 0.8 eV, either way. On r²SCAN's its γ was lower in 9 of 10 metals, typically by 15%, and so further below measurement in 8. On r²SCAN's bands over a third of the high-spin oxides of Mn, Fe and Co didn't settle, and so got no values. On PBEsol's, the fluoride MnF₂'s gap is 2 to 4 eV too narrow. Quantum ESPRESSO gives the bands and U. TRIQS gives the orbitals and lattice sums, and w2dynamics the Monte Carlo, which TRIQS repeats. Our own scripts run the loop, fit the self-energy, and derive gaps, masses and γ."}, "notes": ["Its times may leave out other runs that it had begun."], "structure": {"cell": {"a": 5.39, "b": 12.977, "c": 8.507, "beta": 124.83}, "sites": [["Li", "4e", 0.0423, 0.0674, 0.2391], ["Li", "4e", 0.262, 0.1449, 0.0192], ["W", "4e", 0.4756, 0.0926, 0.7567], ["Te", "4e", 0.1805, 0.7041, 0.932], ["O", "4e", 0.1582, 0.0564, 0.7629], ["O", "4e", 0.1928, 0.6924, 0.7092], ["O", "4e", 0.2214, 0.2486, 0.6917], ["O", "4e", 0.3058, 0.0211, 0.1622], ["O", "4e", 0.314, 0.0928, 0.5087], ["O", "4e", 0.3299, 0.6569, 0.4678]], "relaxed_in": "r²SCAN", "starting_structure": "a measured one from the Crystallography Open Database"}, "notes_on_the_results": {"notes": ["In PBEsol without spin, the d shell of W has under 0.25 states in the nearest 1.5 eV of the filled bands or of the empty ones. That is this method's cut-off, so it finds no open shell to correlate."]}, "run_times": {"this_calculation": ["Quantum ESPRESSO, PBEsol ground state with its orbital projections (40 atoms): 1.8 min on 16 vCPUs (Intel Xeon)."]}}